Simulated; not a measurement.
{"formula": "Au3SnP7", "space_group": "P2_1/m", "property": "point defect", "of": {"defect": "P vacancy", "site": ["P", "2e", 0.2635, 0.25, 0.7146]}, "method": {"name": "r²SCAN supercell at one k-point, searched from several starting structures in PBEsol, corrected for its size, and set against HSE06's band edges", "program": "VASP 6.6.1, with our DFT code for the band edges and the permittivity, and pydefect 0.10.1 for the correction"}, "caution": "Some of these results are doubtful; see the notes after them.", "values": {"host_band_gap_eV": 0.47, "stable_charges": [0, -1, -2, -3], "further_charges_may_be_stable": true, "transition_levels": [{"charges": "0/-1", "above_valence_band_eV": 0.13, "below_conduction_band_eV": 0.34, "kind": "probably a shallow acceptor"}, {"charges": "-1/-2", "above_valence_band_eV": 0.15, "below_conduction_band_eV": 0.32}, {"charges": "-2/-3", "above_valence_band_eV": 0.34, "below_conduction_band_eV": 0.14}], "formation_energy_with_fermi_level_at_valence_band_top_eV": {"0": 2.36, "-1": 2.49, "-2": 2.64, "-3": 2.98}, "formation_energy_with_fermi_level_in_mid_gap_eV": 2.17, "growth_for_these_energies": {"favours_the_defect": "most", "chemical_potentials_from_elements_at_0_K_eV": {"P": -0.11}, "in_equilibrium_with": ["solid Au₂P₃ from the Materials Project", "solid Au₂Sn₃ from our own calculations"]}, "opposite_growth": {"chemical_potentials_from_elements_at_0_K_eV": {"P": 0.0}, "in_equilibrium_with": ["elemental P"], "adds_to_formation_energy_eV": 0.11}, "unpaired_electrons": {"0": 1, "-1": 0, "-2": 1, "-3": 0}}, "structure": {"cell": {"a": 6.331, "b": 11.06, "c": 6.449, "beta": 108.72}, "sites": [["Au", "2e", 0.0715, 0.25, 0.3157], ["Au", "4f", 0.3146, 0.6, 0.6881], ["Sn", "2e", 0.69, 0.25, 0.9585], ["P", "2e", 0.2635, 0.25, 0.7146], ["P", "4f", 0.1653, 0.0788, 0.8337], ["P", "4f", 0.2004, 0.5882, 0.2908], ["P", "4f", 0.2812, 0.0917, 0.195]], "relaxed_in": "r²SCAN", "starting_structure": "a calculated one from the Materials Project"}, "ground_state": {"method": "r²SCAN", "program": "our DFT code", "energy_above_hull_meV_per_atom": 0, "magnetic_order": "none"}, "notes_on_the_results": {"notes": ["Charges from +3 to −3 were calculated, in a supercell of 66 atoms whose images lie 10.4 Å apart. There, at one mean-value k-point, away from Γ, VASP relaxed 19 defect structures with PBEsol, and then, with r²SCAN, the best at each charge that the defect held. A relaxation stops, often at its first step in the second functional, once it is predicted to gain under 4 meV more in the first or 8 meV in the second, and that gain is counted. One that runs out of steps may have up to 50 meV left. The size correction (after Kumagai and Oba) uses a static permittivity of 16.7 to 19.2 by axis, from our DFT code's perturbation theory with r²SCAN. That functional gives this crystal a direct gap of only 0.41 eV, so the permittivity is a rough one, from a coarse k-mesh that avoids the points of high symmetry. Of three sites it is on the one that is lowest at a charge of +1, by 0.03 and 0.42 eV in PBEsol. Its other charges were started only there, and on another site its levels may differ. Of the four sites that P has, only three were calculated.", "Aligned by the mean electrostatic potential, HSE06's valence-band top lies 0.25 eV below r²SCAN's, and its conduction-band bottom 0.09 eV above r²SCAN's, whose gap is 0.13 eV with the supercell's settings. These values leave out spin–orbit coupling, which widens the ground state's gap by 0.02 eV. Unless it is said below, a deep level stays put while those edges move, so its depth changes by that edge's shift.", "At a charge of 0, −1 and −2 the hole has a wide orbital made of the band's own states, so that hole's energy is counted from the valence-band top, and moves with it from r²SCAN to HSE06.", "At a charge of 0, with one unpaired electron and 39% of the atoms' spin on one P, one Sn and three Au, its 2 nearest P (at first 2.21 Å away) move about 0.15 Å inwards, its nearest Au (at first 2.47 Å away) moves about 0.15 Å outwards, and its nearest Sn (at first 2.65 Å away) moves about 0.1 Å inwards. At a charge of −1, its 2 nearest P (at first 2.21 Å away) move about 0.1 Å inwards, its nearest Au (at first 2.47 Å away) moves about 0.1 Å outwards, and its nearest Sn (at first 2.65 Å away) moves about 0.25 Å inwards. At a charge of −2, with one unpaired electron and 32% of the atoms' spin on one Sn and one P, its 2 nearest P (at first 2.21 Å away) move about 0.15 Å inwards, its nearest Au (at first 2.47 Å away) moves about 0.1 Å outwards, and its nearest Sn (at first 2.65 Å away) moves about 0.35 Å inwards. At a charge of −3, its 2 nearest P (at first 2.21 Å away) move about 0.15 Å inwards, its nearest Au (at first 2.47 Å away) moves about 0.1 Å outwards, and its nearest Sn (at first 2.65 Å away) moves about 0.45 Å inwards.", "The following capture's numbers are only for information, and aren't settled, since a carrier has a wide orbital, which so small a cell confines. At a charge of −1 the defect can capture an electron from the conduction-band bottom, which frees 0.32 eV. The atoms then move, by 2.2 amu^½ Å in mass-weighted distance, and give 0.05 eV to phonons, so the emission peaks at 0.26 eV. They relax too little within the cell for the phonons' energy to be told from noise, but by a classical estimate the band is 0.12 eV wide at half its height at 300 K. As it came, that energy is 26 meV, for a Huang–Rhys factor of 2.0, which is only for information. The two states' parabolas cross 0.33 eV up, which is the classical barrier to capture without light. Any error in HSE06's gap passes into these energies.", "That near the conduction-band bottom, and at so high a charge, (−2/−3) may not lie in the gap at all, given the error of the correction for the cell's size.", "A separate search, for the crystal's doping limits, found this defect lower, with a formation energy at the valence-band top of 1.74 eV at a charge of −1, though perhaps on another site. So a stable charge or a level may be missing or wrong here.", "The level (0/−1) is probably shallow, since nearly all of its depth is the correction for the cell's size. The charges −1 and −2 are stable by 0.09 eV at most, which is within this method's error, so they may not all be stable.", "The remaining notes are on the crystal's structure and ground state.", "In r²SCAN, a gap as narrow as this crystal's is often half the real one, or less."], "on_the_method": {"known_error": "This sort of defect wasn't checked systematically, but donors' levels deeper than 0.1 eV were 0.4 eV from measured ones on average, and anion vacancies' 0.6 eV; formation energies were 0.5 eV off for Schottky and Frenkel pairs, nearly all in halides, and a like calculation of neutral oxygen vacancies was 0.8 eV off."}}, "run_times": {"this_property": ["Our DFT code, r²SCAN single point (22 atoms, 24 k-points): 18 s on 4 vCPUs (AMD EPYC).", "Our DFT code, HSE06 single point with band energies, 3 runs (22 atoms, 40 k-points): from 3.0 min (bands at 4 k-points) to 4.3 min (bands at 10 k-points) on 32 vCPUs (AMD EPYC), summing to 12 min.", "Our DFT code, r²SCAN single point with band energies (22 atoms, 48 k-points, bands at 4 k-points): 10 s on 16 vCPUs (AMD EPYC).", "Our DFT code, r²SCAN DFPT permittivity and Born charges with their ground state (22 atoms, 18 k-points): 3.5 min on 16 vCPUs (AMD EPYC).", "Our DFT code, r²SCAN DFPT Γ-point phonons with their ground state (22 atoms, 18 k-points): 26 min on 16 vCPUs (AMD EPYC).", "pydefect, finite-size charge corrections, 23 runs: 2 to 3 s each on 4 vCPUs (AMD EPYC), summing to 60 s.", "Its runs, timed or not, include those on the perfect crystal, and any on an element, but not those behind its hull of competing phases."]}}